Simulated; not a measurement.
{"formula": "K3MnO4", "space_group": "I-42m", "property": "orbital make-up of the electronic states", "method": {"name": "r²SCAN+U (U = 1.7 eV on Mn), with Löwdin's projections of the states", "program": "our DFT code", "known_error": "In our tests on eleven compounds of Cr to Ni, VASP's U, which acts on other orbitals than our DFT code's, gave the d states 1 to 9 points more of the valence edge, in one made the lowest empty state another band's, and moved the d states' centre up by up to 0.4 eV and the anion's p down by up to 0.6 in the five where those were compared, while another choice of orbitals often changes a share by 10 to 60% of itself."}, "notes": ["Our DFT code projects the states on free atoms' orbitals, made orthogonal by Löwdin's method, and our own script averages over energy, so counts and shares are approximate.", "A shell's centre is the mean energy of the middle 80% of its filled states, over all its element's atoms, and its marks are the means around their 10% and 90% points. Its count includes its share of the bonds, so a formally empty shell has one too.", "What a shell has below the lowest energy that is counted, as in the 2s bands of N, O and F, is left out, so its count can be short.", "Energies are from the valence-band top, and states are counted down to −12 eV, or −17 for K 3p. A shell may have gaps between its marks, so its centre is a mean and needn't be a level. Weight in a distant band can pull a mark far out, and the centre too.", "The U lowers the filled states of the shell that it acts on and raises the empty ones, so these figures depend on its size.", "The shares of the highest filled and the lowest empty state are means over any states that are degenerate with them. Those within 0.3 eV can differ, since a flatter band nearby can outweigh that state.", "The rest of the states lies in shells that aren't named, such as most elements' outer s, or in no orbital, as between the atoms. Most metals' empty p shells aren't projected on, so their neighbours' counts and shares take in part of that weight.", "The remaining notes are on the crystal's structure and ground state.", "A real form can lie above another if it is made at high pressure or temperature. DFT can also misrank two forms, as r²SCAN puts rutile above anatase, and hcp Co above bcc.", "In our tests on oxides, the gap in r²SCAN with a U missed measured ones by 0.5 eV on average, and was about as often too wide as too narrow.", "r²SCAN+U can choose the wrong magnetic order, or give one to a crystal that really has none."], "caution": "The crystal's structure or ground state is in some doubt; see the notes after the results.", "structure": {"cell": {"a": 6.497, "c": 6.925}, "sites": [["K", "2a", 0, 0, 0], ["K", "4d", 0, 0.5, 0.25], ["Mn", "2b", 0, 0, 0.5], ["O", "8i", 0.1516, 0.1516, 0.3599]], "relaxed_in": "r²SCAN+U (U = 1.7 eV on Mn)", "starting_structure": "a calculated one from the Materials Project"}, "values": {"filled_shells": {"K 3p": {"electrons_per_atom": 5.9, "centre_eV": -13.18, "lower_mark_eV": -13.8, "upper_mark_eV": -12.8}, "Mn 3d": {"electrons_per_atom": 4.8, "centre_eV": -4.21, "lower_mark_eV": -5.4, "upper_mark_eV": -0.9}, "O 2p": {"electrons_per_atom": 5.0, "centre_eV": -2.67, "lower_mark_eV": -4.4, "upper_mark_eV": -1.1}}, "shares_within_0.3_eV_of_the_valence_band_top_percent": {"O 2p": 62, "Mn 3d": 33, "the rest": 5}, "shares_within_0.3_eV_of_the_conduction_band_bottom_percent": {"Mn 3d": 49, "O 2p": 42, "the rest": 9}, "shares_of_the_highest_filled_state_percent": {"O 2p": 65, "Mn 3d": 32, "the rest": 4}, "shares_of_the_lowest_empty_state_percent": {"Mn 3d": 49, "O 2p": 35, "the rest": 15}}, "ground_state": {"method": "r²SCAN+U", "program": "our DFT code", "energy_above_hull_meV_per_atom": 67, "magnetic_order": "antiferromagnetic"}, "notes_on_the_results": {"notes": ["The highest energy at which K 3p holds most of the states is −12.75 eV, and the next band begins 7.25 eV above that.", "The remaining notes are on the crystal's structure and ground state.", "The crystal lies 67 meV per atom above another structure of this formula, one built by analogy with a form of K₃CrO₄, in space group Pnma.", "The electrons with a U may settle in several states, and this is the lowest that a search found in this cell."]}, "run_times": {"this_property": ["Our DFT code, r²SCAN+U single point with density of states (16 atoms, 4×4×4 k-mesh, 648-point k-mesh for the density of states, spin-polarised): 57 s on 16 vCPUs (Intel Xeon)."]}}